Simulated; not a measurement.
{"formula": "P2TeO7", "space_group": "P-1", "property": "relaxed structure and formation energy", "method": {"name": "r²SCAN+rVV10", "program": "dft", "known_error": "On layered crystals in our tests, it missed measured formation enthalpies by 0.08 eV per atom and volumes by 1.9% on average. Its competing phases and elements may have used any of our builds. Put on one zero, their energies agreed within 0.13 meV per atom in nine of ten, but about one magnetic run in fifty ended in another state."}, "notes": ["The values with spin–orbit coupling rest on a further run, with no atom moved. All the others leave it out.", "The hull is built from a list of measured and predicted phases of these elements, in the same method. Most of those were relaxed by a learned potential and then loosely by DFT, which in a few left the potential's cell as it was.", "A label such as P1 counts that element's sites, in the structure's order.", "The gap in r²SCAN+rVV10 is typically 20 to 30% too narrow, by our tests.", "With spin–orbit coupling a gap in r²SCAN+rVV10 is usually too narrow, so it needn't be nearer the real one than the gap without."], "structure": {"cell": {"a": 5.156, "b": 6.889, "c": 7.999, "alpha": 69.22, "beta": 78.84, "gamma": 87.96}, "sites": [["P", "2i", 0.2097, 0.1246, 0.1559], ["P", "2i", 0.1999, 0.4648, 0.2815], ["Te", "2i", 0.2807, 0.2143, 0.7054], ["O", "2i", 0.0457, 0.315, 0.4563], ["O", "2i", 0.0833, 0.9465, 0.769], ["O", "2i", 0.0535, 0.6675, 0.1974], ["O", "2i", 0.2162, 0.3639, 0.1253], ["O", "2i", 0.2969, 0.1115, 0.9666], ["O", "2i", 0.3877, 1.0096, 0.2831], ["O", "2i", 0.4806, 0.5126, 0.2878]], "relaxed_in": "r²SCAN+rVV10", "before_relaxation": {"source": "a guess, made by putting other elements into another crystal's structure, and relaxing or resizing it with learned potentials", "space_group": "P-1", "cell": {"a": 5.165, "b": 6.953, "c": 8.276, "alpha": 68.21, "beta": 83, "gamma": 87.61}, "sites": [["P", "2i", 0.2152, 0.1202, 0.1553], ["P", "2i", 0.2176, 0.448, 0.2924], ["Te", "2i", 0.2582, 0.2237, 0.7132], ["O", "2i", 0.0644, 0.308, 0.4605], ["O", "2i", 0.0716, 0.9543, 0.7878], ["O", "2i", 0.0791, 0.6598, 0.2087], ["O", "2i", 0.2016, 0.3522, 0.1445], ["O", "2i", 0.3052, 0.1358, 0.9683], ["O", "2i", 0.3984, 0.9964, 0.2819], ["O", "2i", 0.4985, 0.4777, 0.307]]}}, "values": {"formation_energy_eV_per_atom": -1.942, "energy_above_hull_meV_per_atom": 10, "cohesive_energy_eV_per_atom": 4.9, "band_gap_eV": 4.53, "gap_is_direct": false, "least_direct_gap_eV": 4.63, "density_g_per_cm3": 3.85, "volume_Å3_per_atom": 13.02, "magnetic_order": "none", "formation_energy_with_spin_orbit_eV_per_atom": -1.935, "band_gap_with_spin_orbit_eV": 4.39, "least_direct_gap_with_spin_orbit_eV": 4.49, "dimensions_of_bonding": 3, "is_polar": false, "nearest_neighbours_Å": {"P–O": 1.5, "Te–O": 1.97}, "neighbours": {"P1 and P2": "4 O at 1.50 to 1.62 Å", "Te": "6 O at 1.97 to 2.41 Å", "O1, O6 and O7": "1 P at 1.50 to 1.51 Å and 1 Te at 2.25 to 2.41 Å (P–O–Te 114 to 139°)", "O2, O3 and O5": "1 P at 1.53 to 1.56 Å and 1 Te at 1.97 to 2.02 Å (P–O–Te 132 to 150°)", "O4": "2 P at 1.58 and 1.62 Å (126° apart)"}, "lowest_mixture_of_other_formulas": [{"formula": "P2Te2O9", "space_group": "Cc", "share_of_atoms": 0.65, "formation_energy_eV_per_atom": -1.806, "structure_is_from": "the Materials Project"}, {"formula": "P2O5", "space_group": "Pnma", "share_of_atoms": 0.35, "formation_energy_eV_per_atom": -2.163, "structure_is_from": "the Materials Project"}], "energy_above_that_mixture_meV_per_atom": -12}, "measured": ["Measured on TeP2O7 (phase not stated): formation enthalpy -1925.9 kJ/mol (298 K)."], "notes_on_the_results": {"notes": ["DFT reaches this structure both by itself and after a learned potential has taken the relaxation's first steps. No distortion of lower symmetry was looked for, except any that an order of spins or orbitals brings, so the crystal may be unstable against one.", "Through its 4 O, each P shares corners with 1 P (P–O–P 126°) and 3 Te. Through its 6 O, Te shares corners with 6 P.", "The formation energy is relative to black P (measured enthalpies usually start from red P or else from white P, which lies higher), trigonal Te and O₂ molecules.", "The crystal lies 10 meV per atom above another structure of this formula, one from our own calculations in space group P-1 too, whose strongest bonds, judged by their lengths, form layers. That structure has a formation energy of −1.952 eV per atom and 12.5 Å³ per atom, and is listed with 20 atoms in its primitive cell. On its own mesh of k-points, that structure's gap is 4.7 eV in r²SCAN+rVV10.", "No moments survive from a start with parallel spins.", "The band gap is indirect, from a point near k = (0.38, 0.02, −0.37) to a point near k = (0.01, 0.46, 0.41). The least direct gap lies at a point near k = (0.03, 0.47, 0.34). Here k is in the reciprocal axes of the conventional cell."]}, "run_times": {"relaxation_and_ground_state": ["The learned potential PET-MAD, first guess at the structure, which DFT may not use (20 atoms): 18 s on 4 vCPUs (AMD EPYC).", "r²SCAN+rVV10 single point, 3 runs (20 atoms): from 8 s (36 k-points, spin-polarised) to 14 s (160 k-points) on 16 vCPUs (AMD EPYC), summing to 32 s.", "r²SCAN+rVV10 single point (20 atoms, 30 k-points): 9 s on 4 vCPUs (AMD EPYC).", "r²SCAN+rVV10 relaxation, 3 runs (20 atoms): from 7 s (30 k-points, 2 steps) to 18 s (45 k-points, 11 steps) on 16 vCPUs (AMD EPYC), summing to 38 s.", "r²SCAN+rVV10 single point with band energies, 3 runs (20 atoms, 45 k-points): from 7 s (bands at 53 k-points) to 12 s (bands at 156 k-points) on 16 vCPUs (AMD EPYC), summing to 30 s.", "r²SCAN+rVV10+SOC single point with band energies, 2 runs (20 atoms, 30 k-points): 15 s (with a search for the band edges over many further k-points) and 16 s (bands at 15 k-points) on 16 vCPUs (AMD EPYC).", "Together these used 37 vCPU-minutes."]}}